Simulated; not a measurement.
{"material": "amorphous Ti₁O₁.₄₅N₀.₃₆ on monolayer WS₂", "family": "amorphous insulators on monolayer channels", "design": {"channel": "WS2", "host": "Ti", "guest": null, "share": 0.3, "nitrogen": 0.2}, "what": "one periodic stack of amorphous Ti₁O₁.₄₅N₀.₃₆ and monolayer WS₂, with two interfaces", "formula": "Ti42W12H8N16O64S24", "method": "A stack is periodic, with one perfect trigonal prismatic sheet of 12 formula units between the two faces of a film of the insulator. The film was melted and quenched alone by the learned potential PET-MAD, with every mass set to 25 u, and four hydrogens on each face, which extra anions balance (two H₂O in an oxide). Restraints kept it within 21 Å, the anions apart, and each hydrogen on an anion near its face. That potential, with D3's dispersion, laid the sheet on the film and set the stack's height. Then r²SCAN+rVV10 relaxed its atoms for up to about eight steps at Γ, and r²SCAN at one other k-point lined up the sheet and the film's middle by the potentials at their atoms. The insulator's edges are medians over 6 cells of the glass alone, which PET-MAD quenched and r²SCAN relaxed. They are from PBE0 with 1/ε∞ of exact exchange, in one snapshot of PET-MAD's zero-point and 300 K vibrations. The sheet is cut from the 2H crystal, as r²SCAN+rVV10 relaxes that. Its edges are the free sheet's in HSE06, each moved as spin–orbit coupling moves r²SCAN's. The code is our DFT code, but for the crystal, the spin–orbit shifts and the glass's ε∞, which are VASP's.", "check_against_measurements": {"summary": "This method failed its check, against 20 barriers for holes by photoemission on MoS₂ and WS₂ of one or more layers. A change of insulator was 1.31 eV off (root mean square), where 0.5 was allowed and predicting no change gives 1.28. The values were 1.0 eV off, and the worst, one each of TiO₂ and ZnO, 2.5 eV. Three changes of channel on silica were 0.95 eV off, against 0.57. Six conduction edges by internal photoemission were from 0.4 eV too low to 1.4 eV too high. These figures are from before hydrogen was tethered to the anions in the melt. The channel's gap, which the barrier for electrons subtracts, is unchecked, as are the density, the permittivity and the bonds.", "properties": {}}, "caveats": ["The barriers rest on the dipoles of the film's faces, which the potential and the assumed amount of hydrogen set, and the standard errors leave that out. The potential feels no long-range field, and nothing keeps a film unpolarised. So a stack's barriers are for the film's middle, between faces whose own can differ by 2 eV. An insulator that is grown on a sheet may meet it quite differently, and its screening of the sheet's gap isn't included.", "A stack has a gap if r²SCAN gives it over 0.3 eV at its one k-point. The others are averaged in, and the mean is unsound if they are the majority.", "By our own rule, a cell is partly crystallised if its cations' strongest Bragg peak is over half a perfect crystal's. Glassy ones have 0.15 to 0.4 of it, and some lie between.", "The hybrid's gaps of these glasses can miss those of real films by about 2 eV either way. Silica's is 9.9 eV against a measured 8.9 (Afanas'ev and Stesmans, 2000).", "The quick quench leaves defects in some films, such as molecules of water, or silicon with under four anions."], "this_stack": {"electron_barrier_ev": -0.15, "hole_barrier_ev": 1.497, "r2scan_gap_at_one_k_point_ev": 1.551}, "mean_of_all_stacks": {"electron_barrier_ev": -0.058, "hole_barrier_ev": 1.405, "percent_with_a_gap": 100.0}, "partly_crystallised": false, "strongest_bragg_peak_of_the_cations": 0.245, "closest_pair_across_without_hydrogen": {"atoms": "S–N", "angstrom": 3.03}, "hydrogens_on_no_anion": 0, "oxygens_with_two_or_more_hydrogens": 0, "quench_ps": 14.4, "structure_from_learned_potential": {"lattice_angstrom": [[10.97, 0.0, 0.0], [-5.485, 9.5, 0.0], [0.0, 0.0, 22.999]], "sites_fractional": [["W", 0.1957, 0.668, 0.0602], ["S", 0.8622, 0.3344, 0.9914], ["S", 0.8643, 0.3345, 0.1262], ["W", 0.3621, 0.0011, 0.0608], ["S", 0.0284, 0.6671, 0.9934], ["S", 0.0283, 0.6665, 0.1283], ["W", 0.1957, 0.1684, 0.0605], ["S", 0.8631, 0.8347, 0.9921], ["S", 0.8611, 0.8342, 0.1284], ["W", 0.363, 0.5012, 0.0593], ["S", 0.0291, 0.1667, 0.9919], ["S", 0.0287, 0.1689, 0.1278], ["W", 0.5286, 0.8347, 0.0603], ["S", 0.1962, 0.5021, 0.9915], ["S", 0.1964, 0.5008, 0.1266], ["W", 0.5295, 0.3345, 0.0591], ["S", 0.1958, 0.0025, 0.994], ["S", 0.1955, 0.0023, 0.1289], ["W", 0.6957, 0.6683, 0.0599], ["S", 0.3613, 0.3336, 0.9915], ["S", 0.3643, 0.3355, 0.1269], ["W", 0.8617, 0.0005, 0.0601], ["S", 0.529, 0.6686, 0.9918], ["S", 0.5279, 0.667, 0.1279], ["W", 0.6951, 0.1673, 0.0595], ["S", 0.3614, 0.8347, 0.9923], ["S", 0.3614, 0.8337, 0.1285], ["W", 0.8613, 0.5006, 0.0598], ["S", 0.5276, 0.1664, 0.9917], ["S", 0.5299, 0.1694, 0.1277], ["W", 0.0281, 0.8345, 0.061], ["S", 0.6959, 0.502, 0.9914], ["S", 0.6949, 0.5009, 0.1275], ["W", 0.0296, 0.3343, 0.0589], ["S", 0.6951, 0.0003, 0.992], ["S", 0.6957, 0.0022, 0.1282], ["O", 0.8182, 0.4689, 0.5572], ["Ti", 0.2379, 0.4977, 0.2757], ["Ti", 0.4011, 0.6262, 0.3765], ["O", 0.3097, 0.1541, 0.4201], ["N", 0.0483, 0.9477, 0.4445], ["Ti", 0.8052, 0.0114, 0.5794], ["O", 0.8522, 0.7361, 0.8308], ["N", 0.7951, 0.6635, 0.4091], ["O", 0.2492, 0.3585, 0.2382], ["O", 0.3532, 0.5668, 0.7898], ["Ti", 0.9724, 0.4729, 0.5263], ["N", 0.0888, 0.2088, 0.7209], ["O", 0.0321, 0.2493, 0.41], ["O", 0.7097, 0.8335, 0.5185], ["N", 0.9775, 0.0976, 0.5262], ["O", 0.7177, 0.0799, 0.518], ["N", 0.9887, 0.6532, 0.6532], ["O", 0.3058, 0.9737, 0.3411], ["Ti", 0.1557, 0.629, 0.6477], ["O", 0.1062, 0.5393, 0.2484], ["O", 0.9192, 0.7643, 0.5291], ["O", 0.1974, 0.3421, 0.6075], ["Ti", 0.9389, 0.507, 0.2791], ["O", 0.049, 0.782, 0.3684], ["Ti", 0.2647, 0.3146, 0.3956], ["O", 0.5209, 0.1267, 0.7806], ["Ti", 0.5962, 0.8665, 0.4562], ["O", 0.624, 0.3852, 0.414], ["O", 0.1499, 0.1569, 0.3456], ["Ti", 0.6141, 0.5431, 0.4337], ["N", 0.9125, 0.1423, 0.635], ["Ti", 0.5807, 0.5536, 0.6821], ["Ti", 0.8907, 0.1801, 0.4711], ["O", 0.3151, 0.2681, 0.8074], ["O", 0.0007, 0.0369, 0.8326], ["O", 0.3723, 0.8387, 0.8133], ["Ti", 0.0844, 0.8319, 0.6916], ["N", 0.8521, 0.3293, 0.4595], ["O", 0.1265, 0.4939, 0.7108], ["O", 0.7324, 0.6233, 0.7362], ["O", 0.9541, 0.9306, 0.3304], ["Ti", 0.956, 0.1494, 0.7901], ["N", 0.5554, 0.0136, 0.2728], ["N", 0.1287, 0.8633, 0.8812], ["O", 0.3497, 0.678, 0.6383], ["O", 0.6275, 0.5364, 0.5172], ["Ti", 0.6579, 0.2516, 0.4359], ["O", 0.6625, 0.1766, 0.359], ["Ti", 0.85, 0.7342, 0.3298], ["O", 0.6885, 0.5035, 0.6357], ["O", 0.8822, 0.1415, 0.2984], ["Ti", 0.0421, 0.9649, 0.5228], ["O", 0.2439, 0.8117, 0.6885], ["Ti", 0.3606, 0.0852, 0.4812], ["O", 0.0792, 0.3432, 0.8096], ["O", 0.7939, 0.0213, 0.4167], ["Ti", 0.2649, 0.3776, 0.7664], ["O", 0.4958, 0.8832, 0.7202], ["O", 0.5828, 0.7199, 0.7201], ["O", 0.2302, 0.1188, 0.5356], ["O", 0.1551, 0.6106, 0.8531], ["O", 0.8128, 0.3678, 0.7165], ["Ti", 0.0603, 0.3174, 0.6583], ["N", 0.4211, 0.4043, 0.7153], ["Ti", 0.3787, 0.9503, 0.7519], ["O", 0.4904, 0.056, 0.433], ["O", 0.4077, 0.6494, 0.2952], ["Ti", 0.7589, 0.8028, 0.7684], ["Ti", 0.7281, 0.1692, 0.287], ["N", 0.1167, 0.9865, 0.6417], ["O", 0.2028, 0.9429, 0.7697], ["N", 0.554, 0.2223, 0.5118], ["Ti", 0.1498, 0.987, 0.3718], ["Ti", 0.582, 0.0992, 0.5709], ["Ti", 0.0549, 0.5051, 0.7943], ["N", 0.2156, 0.4521, 0.356], ["O", 0.2632, 0.6196, 0.4319], ["O", 0.6865, 0.7119, 0.3041], ["Ti", 0.6001, 0.3742, 0.5656], ["O", 0.6585, 0.2489, 0.615], ["Ti", 0.1647, 0.2719, 0.5341], ["Ti", 0.8465, 0.4676, 0.6433], ["O", 0.4913, 0.8411, 0.3825], ["Ti", 0.4751, 0.7546, 0.7849], ["O", 0.5788, 0.6604, 0.616], ["Ti", 0.0475, 0.899, 0.8171], ["O", 0.9661, 0.4672, 0.3535], ["O", 0.3888, 0.0175, 0.5837], ["N", 0.0421, 0.6031, 0.464], ["O", 0.99, 0.4277, 0.6165], ["O", 0.9995, 0.6443, 0.7673], ["N", 0.8646, 0.426, 0.8313], ["Ti", 0.2483, 0.7293, 0.4945], ["Ti", 0.4745, 0.992, 0.3523], ["Ti", 0.8223, 0.572, 0.7944], ["O", 0.9571, 0.8683, 0.7348], ["O", 0.1641, 0.6383, 0.5621], ["Ti", 0.524, 0.7906, 0.6526], ["O", 0.451, 0.8267, 0.5022], ["Ti", 0.0672, 0.457, 0.4123], ["O", 0.4308, 0.3021, 0.5988], ["O", 0.2838, 0.3554, 0.4732], ["Ti", 0.3142, 0.1119, 0.6228], ["O", 0.387, 0.1318, 0.6962], ["O", 0.2347, 0.8874, 0.4838], ["Ti", 0.7369, 0.7157, 0.5607], ["Ti", 0.9756, 0.738, 0.4431], ["Ti", 0.9416, 0.0849, 0.3581], ["O", 0.6296, 0.3882, 0.7897], ["O", 0.6378, 0.8043, 0.8234], ["O", 0.4468, 0.4679, 0.3806], ["N", 0.7796, 0.3419, 0.2496], ["O", 0.8253, 0.9838, 0.7376], ["O", 0.8925, 0.6417, 0.2738], ["O", 0.5526, 0.6864, 0.4356], ["Ti", 0.4493, 0.2693, 0.7594], ["Ti", 0.7212, 0.266, 0.7807], ["O", 0.7955, 0.1594, 0.8039], ["O", 0.0636, 0.3633, 0.5092], ["Ti", 0.974, 0.0259, 0.6788], ["O", 0.835, 0.8765, 0.6172], ["O", 0.6154, 0.9567, 0.6109], ["H", 0.7115, 0.355, 0.2239], ["H", 0.5985, 0.6971, 0.288], ["H", 0.171, 0.2652, 0.2319], ["H", 0.5044, 0.9472, 0.2393], ["H", 0.0722, 0.7875, 0.9109], ["H", 0.2352, 0.7058, 0.845], ["H", 0.2308, 0.8877, 0.8827], ["H", 0.862, 0.406, 0.8748]]}, "structure_after_r2scan": {"lattice_angstrom": [[10.97, 0.0, 0.0], [-5.485, 9.5, 0.0], [0.0, 0.0, 22.999]], "sites_fractional": [["W", 0.2511, 0.6801, 0.0627], ["S", 0.9182, 0.3471, 0.9937], ["S", 0.9188, 0.3462, 0.1299], ["W", 0.4178, 0.0137, 0.0628], ["S", 0.0842, 0.6794, 0.995], ["S", 0.084, 0.6804, 0.1309], ["W", 0.2513, 0.1808, 0.0629], ["S", 0.9169, 0.847, 0.9946], ["S", 0.9174, 0.8473, 0.131], ["W", 0.4184, 0.5138, 0.0624], ["S", 0.0849, 0.1799, 0.994], ["S", 0.0837, 0.1799, 0.1307], ["W", 0.5844, 0.847, 0.0625], ["S", 0.2519, 0.5142, 0.9941], ["S", 0.252, 0.5138, 0.1305], ["W", 0.5843, 0.3468, 0.062], ["S", 0.2524, 0.0151, 0.9953], ["S", 0.2511, 0.0138, 0.1314], ["W", 0.7508, 0.6804, 0.0625], ["S", 0.4173, 0.3468, 0.994], ["S", 0.4189, 0.3473, 0.1307], ["W", 0.9176, 0.0139, 0.0624], ["S", 0.5846, 0.6806, 0.9941], ["S", 0.5845, 0.6805, 0.131], ["W", 0.7512, 0.1802, 0.062], ["S", 0.4174, 0.8469, 0.9943], ["S", 0.4176, 0.8466, 0.1308], ["W", 0.9176, 0.5131, 0.0625], ["S", 0.584, 0.1797, 0.9939], ["S", 0.5847, 0.1806, 0.1303], ["W", 0.0844, 0.8473, 0.0629], ["S", 0.7514, 0.514, 0.994], ["S", 0.7505, 0.5136, 0.1303], ["W", 0.0851, 0.3469, 0.0621], ["S", 0.7509, 0.0133, 0.994], ["S", 0.751, 0.0141, 0.1308], ["O", 0.8005, 0.4662, 0.5569], ["Ti", 0.2326, 0.4905, 0.2751], ["Ti", 0.3874, 0.6266, 0.3764], ["O", 0.2928, 0.1534, 0.4186], ["N", 0.0308, 0.9498, 0.4406], ["Ti", 0.7889, 0.0099, 0.5793], ["O", 0.8364, 0.7342, 0.8304], ["N", 0.7814, 0.662, 0.4056], ["O", 0.2445, 0.3442, 0.2442], ["O", 0.3331, 0.5632, 0.7877], ["Ti", 0.953, 0.4689, 0.5244], ["N", 0.0711, 0.2057, 0.72], ["O", 0.016, 0.2454, 0.4079], ["O", 0.6929, 0.8303, 0.5171], ["N", 0.9595, 0.0973, 0.5238], ["O", 0.6969, 0.0693, 0.5144], ["N", 0.9709, 0.6473, 0.653], ["O", 0.2911, 0.9752, 0.3382], ["Ti", 0.1404, 0.6258, 0.6463], ["O", 0.0986, 0.5281, 0.2469], ["O", 0.9045, 0.7645, 0.5266], ["O", 0.1813, 0.3433, 0.607], ["Ti", 0.9351, 0.5042, 0.278], ["O", 0.0363, 0.7814, 0.3674], ["Ti", 0.2502, 0.3117, 0.3951], ["O", 0.5037, 0.1216, 0.7788], ["Ti", 0.5816, 0.8699, 0.4559], ["O", 0.6061, 0.383, 0.4125], ["O", 0.1363, 0.1568, 0.3422], ["Ti", 0.6002, 0.5436, 0.4319], ["N", 0.8935, 0.14, 0.6348], ["Ti", 0.5654, 0.5484, 0.6819], ["Ti", 0.8744, 0.1769, 0.4687], ["O", 0.2971, 0.2611, 0.8064], ["O", 0.9788, 0.0305, 0.8325], ["O", 0.355, 0.8344, 0.8124], ["Ti", 0.0662, 0.8255, 0.692], ["N", 0.8322, 0.3242, 0.4601], ["O", 0.1052, 0.4897, 0.7101], ["O", 0.717, 0.6197, 0.7365], ["O", 0.9409, 0.9277, 0.3269], ["Ti", 0.936, 0.1442, 0.7901], ["N", 0.5409, 0.0115, 0.2712], ["N", 0.118, 0.8702, 0.8819], ["O", 0.3327, 0.6697, 0.6395], ["O", 0.6132, 0.5353, 0.5159], ["Ti", 0.64, 0.2497, 0.4341], ["O", 0.6471, 0.1734, 0.3578], ["Ti", 0.8396, 0.7306, 0.3259], ["O", 0.6667, 0.4871, 0.6381], ["O", 0.8661, 0.1374, 0.2971], ["Ti", 0.0236, 0.9643, 0.5186], ["O", 0.2265, 0.8072, 0.6878], ["Ti", 0.342, 0.0819, 0.4795], ["O", 0.0629, 0.338, 0.8089], ["O", 0.7783, 0.0188, 0.4141], ["Ti", 0.2475, 0.3714, 0.7661], ["O", 0.4795, 0.8786, 0.7193], ["O", 0.5671, 0.7157, 0.7196], ["O", 0.2095, 0.1158, 0.5347], ["O", 0.1385, 0.6039, 0.8536], ["O", 0.7961, 0.3549, 0.7139], ["Ti", 0.0424, 0.3145, 0.658], ["N", 0.4043, 0.4004, 0.7154], ["Ti", 0.3611, 0.9447, 0.7511], ["O", 0.4722, 0.0558, 0.4306], ["O", 0.3995, 0.6477, 0.2959], ["Ti", 0.7423, 0.7985, 0.7687], ["Ti", 0.714, 0.166, 0.2861], ["N", 0.1006, 0.9837, 0.6433], ["O", 0.1842, 0.9356, 0.7695], ["N", 0.5337, 0.2172, 0.5103], ["Ti", 0.1354, 0.9869, 0.3688], ["Ti", 0.5598, 0.0894, 0.5686], ["Ti", 0.0404, 0.5002, 0.794], ["N", 0.2015, 0.4492, 0.3549], ["O", 0.2477, 0.617, 0.4314], ["O", 0.6758, 0.7006, 0.298], ["Ti", 0.5826, 0.3689, 0.564], ["O", 0.6403, 0.2393, 0.6119], ["Ti", 0.1468, 0.2707, 0.534], ["Ti", 0.8292, 0.4607, 0.6426], ["O", 0.474, 0.8404, 0.3824], ["Ti", 0.4574, 0.7498, 0.7842], ["O", 0.568, 0.6575, 0.6159], ["Ti", 0.0322, 0.8974, 0.8173], ["O", 0.9511, 0.4629, 0.3537], ["O", 0.3672, 0.0111, 0.5819], ["N", 0.0256, 0.6008, 0.4626], ["O", 0.9755, 0.4265, 0.614], ["O", 0.9825, 0.6402, 0.7672], ["N", 0.8488, 0.4206, 0.8295], ["Ti", 0.23, 0.7273, 0.4932], ["Ti", 0.4587, 0.9905, 0.3505], ["Ti", 0.8073, 0.5694, 0.7952], ["O", 0.9406, 0.8658, 0.7344], ["O", 0.1497, 0.6405, 0.5614], ["Ti", 0.5079, 0.7858, 0.6525], ["O", 0.4342, 0.8287, 0.5011], ["Ti", 0.0558, 0.4539, 0.4111], ["O", 0.413, 0.298, 0.597], ["O", 0.2652, 0.3512, 0.4723], ["Ti", 0.2965, 0.1084, 0.622], ["O", 0.3699, 0.1285, 0.6952], ["O", 0.2145, 0.8844, 0.4817], ["Ti", 0.7218, 0.7146, 0.5587], ["Ti", 0.9606, 0.7355, 0.4407], ["Ti", 0.9262, 0.08, 0.3562], ["O", 0.6148, 0.3829, 0.7879], ["O", 0.6201, 0.7996, 0.823], ["O", 0.4317, 0.4671, 0.3807], ["N", 0.7728, 0.3403, 0.2488], ["O", 0.8074, 0.9797, 0.7369], ["O", 0.8932, 0.6414, 0.2721], ["O", 0.5419, 0.6896, 0.4335], ["Ti", 0.4326, 0.264, 0.7587], ["Ti", 0.7038, 0.26, 0.7788], ["O", 0.7765, 0.1532, 0.8048], ["O", 0.0481, 0.3635, 0.5061], ["Ti", 0.957, 0.0216, 0.6791], ["O", 0.8215, 0.8774, 0.6157], ["O", 0.5972, 0.9506, 0.6091], ["H", 0.7037, 0.3615, 0.2276], ["H", 0.5842, 0.6879, 0.2877], ["H", 0.2056, 0.2533, 0.2637], ["H", 0.4834, 0.9394, 0.2401], ["H", 0.0665, 0.8265, 0.9194], ["H", 0.2198, 0.6985, 0.846], ["H", 0.2089, 0.8676, 0.8801], ["H", 0.8482, 0.3988, 0.8727]]}, "definitions": "The barrier for holes is the channel's valence edge less the insulator's, and that for electrons is the insulator's conduction edge less the channel's. By our own rule, the glass's valence edge passes over one filled level for every 20 anions, which in oxides usually puts it 0.2 to 0.7 eV under the highest, and with nitrogen can put it further. Its conduction edge passes over up to as many empty levels that are spread over fewer than ten atoms.", "run_times": ["r²SCAN and HSE06 on the channel in our DFT code, 2 runs (3 to 12 atoms): 22 to 28 s each on 16 vCPUs (AMD EPYC, Intel Xeon).", "melt, quench and vibrations of the glass with PET-MAD, 6 runs (107 atoms): 2,569 to 3,257 s each on 4 vCPUs (AMD EPYC).", "r²SCAN relaxation of the glass in our DFT code, 6 runs (107 atoms): 249 to 757 s each on 16 vCPUs (AMD EPYC).", "levels of the glass in our DFT code, once with HSE06 and twice with dielectric-dependent PBE0, 6 runs (107 atoms): 299 to 1,063 s each on 16 vCPUs (AMD EPYC, Intel Xeon).", "melt and quench of the film with PET-MAD, 16 runs (130 atoms): 1,856 to 2,684 s each on 4 vCPUs (AMD EPYC).", "relaxation of the sheet on the film with PET-MAD and D3, 16 runs (166 atoms): 508 to 703 s each on 4 vCPUs (AMD EPYC).", "r²SCAN+rVV10 relaxation of the stack in our DFT code, 16 runs (166 atoms): 76 to 157 s each on 16 vCPUs (AMD EPYC, Intel Xeon)."]}